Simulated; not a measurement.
{"formula": "Mg8Pd2Sn", "space_group": "Imm2", "property": "electric field gradients and quadrupole couplings", "method": {"name": "r²SCAN", "program": "our DFT code", "known_error": "In our tests on 74 crystals, 83 quadrupole couplings of various elements lay typically 10% from the measured ones, and within 25% four times in five, though small ones can be far off."}, "notes": ["The gradients are for atoms at rest. Vzz is the tensor's principal value of largest size. A coupling is the size of eQVzz/h, for the isotope's tabulated quadrupole moment Q (Stone, IAEA, INDC(NDS)-0833, 2021). A site's number counts its element's sites in the structure's order.", "Spin–orbit coupling is left out, which can move the gradients at and beside Sn. In our tests it moved some heavy elements' by next to nothing, and Bi's in Bi₂Se₃ by over half.", "The gradient at Pd is what is left of large parts that cancel. In our repeats of gradients over 0.3 × 10²¹ V/m² that passed our other checks, our DFT code's and VASP's sizes differed by over a quarter at 3 of 36 sites of Pd and 12 of 55 of Pt."], "caution": "Some of these results are doubtful; see the notes after them.", "values": {"sites": {"Mg1": {"Vzz_1e21_V_per_m2": -0.58, "asymmetry": 0.5, "Vzz_axis": "along b", "isotope": "25Mg", "quadrupole_coupling_size_MHz": 2.78, "highest_NQR_line_MHz": 0.8}, "Mg2": {"Vzz_1e21_V_per_m2": 0.94, "asymmetry": 0.99, "isotope": "25Mg", "quadrupole_coupling_size_MHz": 4.54, "highest_NQR_line_MHz": 1.2}, "Mg3": {"Vzz_1e21_V_per_m2": 0.42, "asymmetry": 0.21, "Vzz_axis": "towards a neighbouring Sn", "isotope": "25Mg", "quadrupole_coupling_size_MHz": 2.03, "highest_NQR_line_MHz": 0.605}, "Mg4": {"Vzz_1e21_V_per_m2": 2.01, "asymmetry": 0.12, "Vzz_axis": "at 81° to its shortest bond (to Pd)", "isotope": "25Mg", "quadrupole_coupling_size_MHz": 9.65, "highest_NQR_line_MHz": 2.89}, "Mg5": {"Vzz_1e21_V_per_m2": -1.36, "asymmetry": 0.79, "Vzz_axis": "at 20° to its shortest bond (to Pd)", "isotope": "25Mg", "quadrupole_coupling_size_MHz": 6.53, "highest_NQR_line_MHz": 1.79}, "Pd": {"Vzz_1e21_V_per_m2": -1.41, "asymmetry": 0.59, "isotope": "105Pd", "quadrupole_coupling_size_MHz": 22.5, "highest_NQR_line_MHz": 6.38}, "Sn": {"Vzz_1e21_V_per_m2": 1.92, "asymmetry": 0.31}}}, "structure": {"cell": {"a": 4.587, "b": 14.167, "c": 6.799}, "sites": [["Mg", "2a", 0, 0, 0], ["Mg", "2b", 0, 0.5, 0.2171], ["Mg", "4d", 0, 0.166, 0.6813], ["Mg", "4d", 0, 0.2083, 0.1215], ["Mg", "4d", 0, 0.3805, 0.8194], ["Pd", "4d", 0, 0.3388, 0.4281], ["Sn", "2a", 0, 0, 0.4228]], "relaxed_in": "r²SCAN", "starting_structure": "a calculated one from the Alexandria database"}, "ground_state": {"method": "r²SCAN", "program": "our DFT code", "energy_above_hull_meV_per_atom": 60, "magnetic_order": "none"}, "notes_on_the_results": {"notes": ["At Mg1, a coarser mesh of k-points changes the gradient by 9%.", "At Pd and Sn, a coarser mesh of k-points may change the gradient by up to a quarter, or by 0.04 × 10²¹ V/m² where it is small.", "Where the asymmetry is near 1, Vzz's sign and axis say little."]}, "run_times": {"this_property": ["Our DFT code, r²SCAN single point with electric field gradients (11 atoms, 960 k-points): 21 s on 16 vCPUs (AMD EPYC).", "Our DFT code, r²SCAN single point with electric field gradients (11 atoms, 432 k-points): 34 s on 4 vCPUs (AMD EPYC).", "Together these used 7.9 vCPU-minutes."]}}